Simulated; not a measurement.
{"formula": "CsN3", "space_group": "I4/mcm", "property": "Bader charges", "method": {"name": "r²SCAN, with Bader's analysis of the density", "program": "our DFT code", "known_error": "In our tests on over 100 crystals, our DFT code's and VASP's mean charges of an element differed by 0.01 e in the median, and by about 0.3 e at most, in perchlorates, where our DFT code's match a calculation with all the electrons."}, "notes": ["Sites are numbered by element in the order of the structure's list, and are given only where an element's atoms differ by 0.05 e or more.", "A Bader charge is not an oxidation state: in a salt it's usually smaller, and in an alloy it also counts how the atoms share the space.", "Our own script averages the atoms' charges, and gives any maximum of the density on a bond between two like atoms of a non-metal or metalloid to those atoms.", "The remaining notes are on the crystal's structure and ground state.", "r²SCAN makes azides too stable beside N₂. So an azide can seem stable though the real one would release energy by giving off N₂.", "The gap in r²SCAN is typically 20 to 30% too narrow, by our tests."], "structure": {"cell": {"a": 6.573, "c": 8.089}, "sites": [["Cs", "4a", 0, 0, 0.25], ["N", "4d", 0, 0.5, 0], ["N", "8h", 0.1267, 0.6267, 0]], "relaxed_in": "r²SCAN", "starting_structure": "a measured one from the Crystallography Open Database"}, "values": {"mean_charges_e": {"Cs": 0.88, "N": -0.29}, "charges_of_unlike_sites_e": {"N1": -0.26, "N2": -0.31}, "mean_basin_volumes_Å3": {"Cs": 37.1, "N": 16.6}}, "ground_state": {"method": "r²SCAN", "program": "our DFT code", "energy_above_hull_meV_per_atom": 0, "magnetic_order": "none"}, "run_times": {"this_property": ["Our DFT code, r²SCAN single point with Bader charges (8 atoms, 6×6×6 k-mesh): 4 s on 4 vCPUs (AMD EPYC)."]}}